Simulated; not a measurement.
{"formula": "CsMgPuTe3", "space_group": "Cmcm", "property": "magnetic ground state among collinear orders", "method": {"name": "r²SCAN+rVV10", "program": "dft", "known_error": "On compounds of Ce, Yb and the actinides in our tests, it told rightly whether a magnet has a net moment or is an antiferromagnet in 29 of 41, and gave moments to 30 of 43 that have no magnetic order."}, "notes": ["The moments are spins alone, and a site's is that within a sphere whose radius is about 0.4 of its atom's shortest bond.", "A label such as Te1 counts that element's sites, in the structure's order.", "The values with spin–orbit coupling rest on a further run, with no atom moved and the spins started along c. All the others leave it out. A small change in an actinide's spin doesn't show that the coupling matters little.", "A partly filled 5f shell has several states in r²SCAN, and a calculation can end in one that is up to 0.1 eV per atom above the lowest, with another gap and another ranking of the magnetic orders.", "The moments on plutonium are the spins alone, without the orbital moment, which opposes the spin and is usually as large or larger. The real moments on plutonium, and their order, may be quite different, or they may vanish. With five 5f electrons plutonium's real moment is about 1 μB at most, and with six it is zero, so a larger spin here doesn't mean a larger real moment."], "caution": "Some of these results are doubtful; see the notes after them.", "structure": {"cell": {"a": 4.594, "b": 16.567, "c": 12.078}, "sites": [["Cs", "4c", 0, 0.256, 0.25], ["Mg", "4c", 0, 0.5394, 0.25], ["Pu", "4a", 0, 0, 0], ["Te", "4c", 0, 0.9396, 0.25], ["Te", "8f", 0, 0.375, 0.5541]], "relaxed_in": "r²SCAN+rVV10", "starting_structure": "a calculated one from the Open Quantum Materials Database"}, "values": {"magnetic_order": "ferromagnetic", "kind_of_order_is_decided_in_this_method": true, "net_moment_μB_per_formula_unit": 5.0, "magnetisation_T": 0.25, "site_moments_μB": {"Pu": 4.99, "Te1": -0.04, "Te2": -0.06}, "with_spin_orbit": {"sizes_of_spin_moments_μB": {"Pu": 4.81}, "net_spin_moment_μB_per_formula_unit": 4.87}, "without_it_on_the_same_k_points": {"sizes_of_spin_moments_μB": {"Pu": 4.99}, "net_spin_moment_μB_per_formula_unit": 5.0}, "list_of_orders": [{"order": "spins opposed in all of the Pu–Pu pairs at 4.64 Å, all at 6.00 Å and half at 8.58 Å", "energy_meV_per_magnetic_atom": -2.0}, {"order": "spins opposed in none of the Pu–Pu pairs at 4.64 Å, none at 6.00 Å and all at 8.58 Å", "energy_meV_per_magnetic_atom": -0.3}, {"order": "parallel spins", "energy_meV_per_magnetic_atom": 0}, {"order": "spins opposed in none of the Pu–Pu pairs at 4.64 Å, all at 6.00 Å and all at 8.58 Å", "energy_meV_per_magnetic_atom": 1.9}]}, "ground_state": {"method": "r²SCAN+rVV10", "program": "dft", "energy_above_hull_meV_per_atom": 0}, "notes_on_the_results": {"notes": ["By their coarse meshes of k-points, the list's energies can be several meV off.", "The pairs that Te bridges at over 140° are Pu–Te–Pu at 6.04 Å (143°).", "This is the lowest state found from ten collinear starts. The list's distances and energies, per Pu, are from rougher runs with fewer k-points, on the structure relaxed from parallel spins. With the two compared states relaxed and with the full k-points, the best other state lies 2.6 meV per Pu higher. The gap depends on the magnetic order: on the k-points of the final runs in r²SCAN+rVV10, an order with opposed spins at +2.6 meV per Pu has a gap about 0.4 eV wider than the given order's. The list leaves out further states, from +2.1 up.", "In r²SCAN+rVV10, a gap as narrow as this crystal's is often half the real one, or less."]}}